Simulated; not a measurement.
{"formula": "ZnBeTe2", "space_group": "P-4m2", "property": "dielectric response", "method": {"name": "r²SCAN perturbation theory for the field, and r²SCAN+rVV10 finite displacements for the vibrations, at 0 K", "program": "dft", "known_error": "In our tests against measurements, in r²SCAN, electronic permittivities of main-group and closed-shell compounds were typically 4% too high (65 crystals), and static ones under 20 were 4% off (85, mostly measured at room temperature)."}, "notes": ["The indices and the reflectance, at normal incidence, hold well below the gap and above the vibrations, and the polarisability is by Clausius and Mossotti's relation. A single permittivity is a mean over directions, and the single index and the reflectance follow from the mean electronic permittivity. The principal indices are listed lowest first, and the birefringence is their spread.", "Tensors have x along a and y in the plane of a and b, and a Born tensor is that of the atom at its site's listed position, with a row for each direction of the field.", "The listed frequencies are harmonic, at Γ and transverse, with each degenerate set given once. Stability away from Γ wasn't calculated.", "The static permittivity is for a cell that keeps its shape, so it leaves out any part from a piezoelectric strain.", "The values leave out spin–orbit coupling.", "The remaining notes are on the crystal's structure and ground state.", "The gap in r²SCAN+rVV10 is typically 20 to 30% too narrow, by our tests.", "With spin–orbit coupling a gap in r²SCAN+rVV10 is usually too narrow, so it needn't be nearer the real one than the gap without."], "values": {"static_permittivity": 9.33, "electronic_permittivity": 7.36, "ionic_permittivity": 1.98, "refractive_index": 2.71, "principal_refractive_indices": [2.707, 2.707, 2.723], "birefringence": 0.016, "reflectance_below_the_gap": 0.213, "electronic_polarisability_Å3_per_formula_unit": 16.3, "static_permittivity_tensor": [[9.37, 0, 0], [0, 9.37, 0], [0, 0, 9.25]], "electronic_permittivity_tensor": [[7.33, 0, 0], [0, 7.33, 0], [0, 0, 7.41]], "born_charges_e": [{"site": "Zn", "mean": 1.91, "tensor": [[1.83, 0, 0], [0, 1.83, 0], [0, 0, 2.08]]}, {"site": "Be", "mean": 1.56, "tensor": [[1.65, 0, 0], [0, 1.65, 0], [0, 0, 1.38]]}, {"site": "Te", "mean": -1.74, "tensor": [[-1.83, 0, 0], [0, -1.65, 0], [0, 0, -1.73]]}], "infrared_active_frequencies_cm-1": [76, 187, 197, 406, 469], "permittivity_that_each_adds": [0.2, 0.48, 0.45, 0.68, 0.16], "other_optical_frequencies_cm-1": [154], "highest_polar_longitudinal_frequency_cm-1": 484}, "structure": {"cell": {"a": 4.132, "c": 5.899}, "sites": [["Zn", "1a", 0, 0, 0], ["Be", "1c", 0.5, 0.5, 0.5], ["Te", "2g", 0, 0.5, 0.2703]], "relaxed_in": "r²SCAN+rVV10", "starting_structure": "a calculated one, made by putting other elements into a structure from the Materials Project or the Crystallography Open Database and relaxing it with the learned potential PET-OMat"}, "ground_state": {"method": "r²SCAN+rVV10", "program": "dft", "energy_above_hull_meV_per_atom": 18, "magnetic_order": "none"}, "notes_on_the_results": {"notes": ["Of the 1.98 that the ions add to the mean permittivity, 0.68 comes from the vibration at 406 cm⁻¹ (kinetic energy 94% Be), 0.48 from that at 187 cm⁻¹ (58% Zn and 42% Te) and 0.45 from that at 197 cm⁻¹ (80% Zn and 20% Te). The lowest vibration that adds 0.1 or more is at 76 cm⁻¹ (75% Te and 22% Zn), and adds 0.20. The polar vibrations' mean frequency, weighted by what each adds and taken over inverse squares, is 174 cm⁻¹.", "The lowest optical vibration's kinetic energy is 75% Te and 22% Zn, and the highest one's 97% Be."]}, "run_times": {"this_property": ["r²SCAN+rVV10 finite-difference Γ-point phonons with their ground state (4 atoms, 150 k-points): 27 s on 4 vCPUs (AMD EPYC 9R45).", "r²SCAN DFPT permittivity and Born charges with their ground state (4 atoms, 150 k-points, further k-points of its own for the field's response): 14 s on 4 vCPUs (AMD EPYC 9R45).", "Together these used 2.7 vCPU-minutes."]}}